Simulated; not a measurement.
{"formula": "Y2RuAg", "space_group": "P4/mmm", "property": "Mössbauer parameters", "of": {"nucleus": "99Ru"}, "method": {"name": "r²SCAN", "program": "dft", "known_error": "In our tests its isomer shifts missed 11 measured ones by 0.06 mm/s on average, of a range of 1.9."}, "notes": ["The parameters are for atoms at rest. Velocities are for the γ ray of 89.4 keV. The coupling is eQVzz, for the excited level's tabulated quadrupole moment Q of +231 mb (Stone, IAEA, INDC(NDS)-0833, 2021).", "The isomer shift is against Ru metal, from the density at the nucleus by a straight line that is fitted to the measured shifts of 11 sites. Four of those are complex ions, which we calculated in salts of our own choice. We haven't compared this nucleus's calculated couplings with measured ones."], "caution": "The crystal's structure or ground state is in some doubt; see the notes after the results.", "values": {"sites": {"Ru": {"isomer_shift_mm_per_s": -0.07, "quadrupole_coupling_mm_per_s": 0.34, "Vzz_1e21_V_per_m2": 4.36, "asymmetry": 0, "Vzz_axis": "along c"}}}, "structure": {"cell": {"a": 3.438, "c": 7.36}, "sites": [["Y", "2g", 0, 0, 0.2248], ["Ru", "1c", 0.5, 0.5, 0], ["Ag", "1d", 0.5, 0.5, 0.5]], "relaxed_in": "r²SCAN", "starting_structure": "a calculated one from the Open Quantum Materials Database"}, "ground_state": {"method": "r²SCAN", "program": "dft", "energy_above_hull_meV_per_atom": 0, "magnetic_order": "none"}, "notes_on_the_results": {"notes": ["By Löwdin's projections, Ru's d orbitals hold 7.53 electrons, and dxy + dx²−y² − (dxz + dyz)/2 − dz² is −0.12, with z along the axis of Vzz. These counts move charge from anions to cations, so they compare only between sites with like neighbours, and to about 0.03 electron. A positive imbalance makes Vzz more positive, but uneven p orbitals, which aren't counted, often outweigh it.", "The remaining notes are on the crystal's structure and ground state.", "Learned potentials relaxed some other structures of this formula and put them higher, and DFT didn't calculate them, so one may still be lower."]}, "run_times": {"this_property": ["r²SCAN single point with electric field gradients (4 atoms, 11,264 k-points): 15 s on 16 vCPUs (AMD EPYC).", "r²SCAN single point with electric field gradients (4 atoms, 4,536 k-points): 20 s on 4 vCPUs (AMD EPYC).", "r²SCAN single point (4 atoms, 2,352 k-points): 17 s on 4 vCPUs (AMD EPYC).", "Together these used 6.5 vCPU-minutes."]}}